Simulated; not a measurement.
{"formula": "WCrSi4", "space_group": "P4/mmm", "property": "Bader charges", "method": {"name": "r²SCAN, with Bader's analysis of the density", "program": "our DFT code", "known_error": "In our tests on over 100 crystals, our DFT code's and VASP's mean charges of an element differed by 0.01 e in the median, and by about 0.3 e at most, in perchlorates, where our DFT code's match a calculation with all the electrons."}, "notes": ["Sites are numbered by element in the order of the structure's list, and are given only where an element's atoms differ by 0.05 e or more.", "A Bader charge is not an oxidation state: in a salt it's usually smaller, and in an alloy it also counts how the atoms share the space.", "Our own script averages the atoms' charges, and gives any maximum of the density on a bond between two like atoms of a non-metal or metalloid to those atoms.", "Electrons between the atoms, as in an electride, count as an atom's unless the density has a maximum there.", "The values leave out spin–orbit coupling.", "The remaining notes are on the crystal's structure and ground state.", "r²SCAN puts the magnetic metals Cr, Fe and Co too low in energy beside many of their compounds, so one that has been made can seem unstable, most of all where that element is among its competing phases."], "structure": {"cell": {"a": 3.144, "c": 7.637}, "sites": [["W", "1a", 0, 0, 0], ["Cr", "1d", 0.5, 0.5, 0.5], ["Si", "2g", 0, 0, 0.3426], ["Si", "2h", 0.5, 0.5, 0.173]], "relaxed_in": "r²SCAN", "starting_structure": "a calculated one from the Open Quantum Materials Database"}, "values": {"mean_charges_e": {"W": 0.08, "Cr": 0.41, "Si": -0.12}, "charges_of_unlike_sites_e": {"Si1": -0.17, "Si2": -0.08}, "mean_basin_volumes_Å3": {"W": 14.8, "Cr": 10.4, "Si": 12.6}}, "ground_state": {"method": "r²SCAN", "program": "our DFT code", "energy_above_hull_meV_per_atom": 21, "magnetic_order": "none"}, "run_times": {"this_property": ["Our DFT code, r²SCAN single point with Bader charges (6 atoms, 1,152 k-points): 24 s on 4 vCPUs (AMD EPYC)."]}}